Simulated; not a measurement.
{"fragment": "CH2OH", "formula": "CH3O", "covered_by": "CH2CHCH2*, 2 in the cell, or 1.8 a nm²", "face": "Ir(211)", "about": "Part of a network of reactions for the thermal atomic layer deposition of Ir on itself. The slab was cut from the crystal at rev-vdW-DF2's lattice (a = 3.859 Å), and is 8.5 Å thick, with its lowest 50% of atoms held. It has (111) terraces three atoms wide, between (100) steps. In rev-vdW-DF2's tests of this slab with Cl, CO and an adatom, a finer k-mesh than the energies' moved an energy of adsorption by up to 0.008 eV (0.4%), a wider cell (where the site was the same) by 0.009 eV (0.5%), and more held layers by 0.02 eV (1.2%), where the percentages are of those energies' mean size.", "method": "Plane-wave PAW DFT in our DFT code. rev-vdW-DF2 made the structures and vibrations, from starts that learned potentials proposed, and r²SCAN+rVV10, optB88-vdW and RPBE are single points on those structures. optB88-vdW is close kin to rev-vdW-DF2, so their agreement shows little. RPBE has no dispersion, so it binds large fragments too weakly, to the slab and to each other. A star marks what is adsorbed. Energies are electronic, with no zero-point energy unless they say so. PET-MAD ran with D3 dispersion. The slab is Ir72, with its lowest 36 atoms held, in a cell of 1.09 nm² by 25 Å, with a dipole correction. Its k-mesh is 2×2 shifted for structures and 3×3 shifted for energies, which are extrapolated from a Gaussian smearing of 0.2 eV. Each energy had a search for lower electronic states. rev-vdW-DF2's also tested for a magnet, and the other methods have spin only where it found one. In a bond or a structure the slab's atoms are marked (s) and the layer's (l), and z is from the slab's highest atom under the layer alone. Atoms count as bonded within 1.22 times the sum of their covalent radii plus 0.1 Å, and hollows of different stacking aren't told apart. Wavenumbers are with the slab held still, so by the reduced mass the stretch of a bond to one of its atoms is too low, by up to about half where that atom is much the lighter. The layer is held still too, so the stretch of a heavy atom's bond to one of its light atoms can be several times too low. The layer's copies are spectators, and whatever the equation names is added to them. Every structure has that same count, which stay whole on the slab but are arranged anew, and its energy is taken against the layer alone, as its own search arranged it, which needn't be the lowest way. What is added can squeeze the spectators into the rest of a small cell, which can cost more than on a wide face at this coverage. Only a metal atom that is added, bare or in a complex, may bond to spectators, and not if one of its ligands is their like. Any other bond to one counts as another species, and so as another step. Whether such a layer would form, or last at a process's temperature, isn't tested here.", "the_layer_alone_in_rev-vdW-DF2": {"copies_by_their_bonds": {"C to 1 Ir (×2); C to 2 Ir": 2}}, "known_errors": ["Against 9 binding energies of H, O and small molecules on Ru, Rh and Ir, derived from measurements, the mean absolute error was 0.33 eV (29% of the mean size) in rev-vdW-DF2, 0.49 (43%) in r²SCAN+rVV10, 0.33 (29%) in optB88-vdW and 0.29 (25%) in RPBE. In rev-vdW-DF2, all of them were too strong. RPBE's error is mostly that of NH₃ and two alkanes, which it binds too weakly or not at all. In rev-vdW-DF2, 7 differences between them of over 0.2 eV (0.61 on average) were 25% off, and 100% had the right sign. So rev-vdW-DF2 missed our pass mark (0.2 eV and 25%, with differences under 50% off and 85% right in sign). Trends between faces are barely tested. No measured case had a halogen, a precursor or a large ligand, or was on Mo or a compound.", "That check is of clean faces. Among spectators only two values were checked, water's binding among O on Ru and CO's barrier to burning among O on Rh (with 0.44 of a layer, against the measured 0.5), and the mean absolute error was 0.18 eV (20% of the mean size) in rev-vdW-DF2, 0.33 (37%) in r²SCAN+rVV10, 0.18 (21%) in optB88-vdW and 0.27 (30%) in RPBE. These are too few for a pass.", "A lower arrangement may exist. A fragment that is no step's reactant has seldom had such a start.", "Of 161 random states and tops on covered faces, a search twice as long from another seed found one lower by over 0.1 eV for 29 (18%), by 1.12 eV at most, and only a higher one for 25. It found one for 1 of the 2 that had none.", "In 14 random cases with no spin in the narrower cells, VASP's r²SCAN+rVV10 gave the saddles' heights over their two ends within 0.008 eV of this program's on average (1.0% of their mean size), and 0.04 eV at worst."], "search": "The learned potential PET-MAD relaxed 68 starts, and then 32 changes to the lowest. Some were set aside, as a spectator broke up (6 starts); it bonded to a spectator (4 starts); it broke up (1 start). Another learned potential relaxed the lowest again. DFT relaxed 5 of the proposed structures.", "reaction": "CH4(g) + H2O(g) → CH2OH* + 1.5 H2(g)", "its_energy_eV": {"covered": {"rev-vdW-DF2": 0.4, "r²SCAN+rVV10": 0.36, "optB88-vdW": 0.39, "RPBE": 1.31, "range": "0.95 eV, 154% of their mean size (0.04 eV without RPBE)", "signs": "agree"}, "clean": {"rev-vdW-DF2": 0.23, "r²SCAN+rVV10": 0.16, "optB88-vdW": 0.24, "RPBE": 1.02}}, "rise_from_the_clean_face_eV": {"rev-vdW-DF2": 0.17, "r²SCAN+rVV10": 0.2, "optB88-vdW": 0.15, "RPBE": 0.29, "range": "0.14 eV, 69% of their mean size (0.05 eV without RPBE)", "signs": "agree"}, "in_rev-vdW-DF2": {"bonded": "C to 1 Ir; O to 1 Ir", "bonded_on_the_clean_face": "C to 1 Ir; O to 1 Ir", "bonds_to_the_slab_Å": {"C1–Ir(s)": [2.07], "O4–Ir(s)": [2.25]}, "own_bonds_Å": {"C1–H2": 1.1, "C1–H3": 1.1, "C1–O4": 1.47, "O4–H5": 0.99}, "bader_charge_e": -0.12, "bader_charges_e": {"C1": 0.25, "H2": 0.04, "H3": 0.04, "O4": -1.01, "H5": 0.56}, "work_function_eV": {"the_layer_alone": 4.35, "with_it": 4.29}, "wavenumbers_cm-1": "89 169 182 310 531 641 673 823 1076 1150 1291 1383 2934 3009 3325", "to_the_nearest_spectators_Å": ["O4–H(l) 2.66", "C1–H(l) 2.70"], "structure_Å": "C1 0.00 0.00 1.72; H2 -0.32 -0.63 2.56; H3 1.02 0.39 1.87; O4 -0.93 1.14 1.72; H5 -0.47 1.89 1.27; Ir(s) -0.19 -1.10 -0.02; Ir(s) -2.25 0.61 -0.03; H(l) -3.37 1.82 2.54; H(l) 1.67 -1.96 2.55"}, "doubts": ["Some of these results are doubtful; see the notes after them."], "notes_on_the_results": {"doubts": ["In rev-vdW-DF2 1 of 4 starts of CH2OH* on the clean face didn't stay as they were. The lowest of those became CHOH* + H*, 0.53 eV below the given state, which may be short-lived."]}, "run_times": ["a search for a fragment's layers with the learned potential PET-MAD (136 atoms): 4,141 s on 16 vCPUs (AMD EPYC).", "anneals by molecular dynamics, and relaxations with a learned potential, and not DFT (88 atoms): 62 s on one shared H100.", "relaxations with a learned potential, and not DFT, 2 runs (88 to 93 atoms): 1 to 2 s each on one shared H100.", "rev-vdW-DF2 relaxation of a slab in our DFT code, 9 runs (88 to 93 atoms): 135 to 663 s each on 16 vCPUs (AMD EPYC, Intel Xeon).", "rev-vdW-DF2 single point on a slab in our DFT code, with a search for lower electronic states, 4 runs (88 to 93 atoms): 65 to 674 s each on 16 vCPUs (AMD EPYC, Intel Xeon).", "a search for a fragment's poses with the learned potential PET-MAD (77 atoms): 138 s on 16 vCPUs (AMD EPYC).", "a search for a fragment's poses among spectators with the learned potential PET-MAD (93 atoms): 353 s on 16 vCPUs (Intel Xeon).", "r²SCAN+rVV10 single point on a slab in our DFT code, with a search for lower electronic states, 2 runs (88 to 93 atoms): 149 to 243 s each on 16 vCPUs (AMD EPYC).", "optB88-vdW single point on a slab in our DFT code, with a search for lower electronic states, 2 runs (88 to 93 atoms): 72 to 123 s each on 16 vCPUs (AMD EPYC, Intel Xeon).", "RPBE single point on a slab in our DFT code, with a search for lower electronic states, 2 runs (88 to 93 atoms): 40 to 73 s each on 16 vCPUs (AMD EPYC).", "rev-vdW-DF2 force constants of an adsorbate by finite differences in our DFT code (93 atoms): 545 s on 16 vCPUs (AMD EPYC)."]}